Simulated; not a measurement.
{"material": "amorphous SiO₂/largely crystalline HfO₂ with an oxide layer of 75% Lu and 25% P", "family": "dipole layers between amorphous silica and largely crystalline hafnia", "design": {"dopant": "Lu", "codopant": "P", "share": 25}, "added_cations_1e14_per_cm2": {"Lu": 5.44, "P": 1.81}, "method": "Learned potentials made this structure. NEP89 quenched the two films, and PET-MAD relaxed them, and then, with every mass set to 25 u, melted the middle of the stack at 5000 K, held it at 3200 K for 4.5 ps, cooled it to 1400 K in 9 ps and then to 100 K, and relaxed it. r²SCAN at 500 eV (PAW, Γ point, dipole correction) then relaxed it for up to 12 steps, towards 0.12 eV/Å. Atoms tagged 0 stayed where the potentials put them, and those tagged 2 moved as one body. The undoped stacks' and crystalline oxides' values were calculated beforehand in the DFT code, with the same PAW files. A threshold shift is the vacuum step of a blank, which is the same stack with a layer of HfO₂, less this stack's. In trials with P alone, no chain of bonds joined the silica to the hafnia in 3 of 16 cells. The shift of such a cell is that of two separate faces with the oxide between them, and not of a bonded gate stack.", "check_against_measurements": "This method missed its check: for six elements, differences between mean shifts were 0.32 V off, where 0.25 was allowed and predicting no change gives 0.44. That supports a large change's direction, and not its size. The other quantities are unchecked. No measured shift was compared for Lu. No measured shift was compared for P.", "limits": "There is no silicon channel, gate metal or fixed charge, and the layer was put at the interface by hand. The potentials have no explicit long-range electrostatics. PET-MAD's energies favour large dipoles more than r²SCAN's do, so it probably exaggerates differences between layers. The slab's free faces can set its gap. The melt's height is fixed by an assumed volume for each oxide, which the added thickness mostly repeats.", "note": "This is one small glass. Its step scatters from glass to glass by 0.6 to 1.2 V, depending on the layer, so only the mean of many is a prediction. A state's shares are as the DFT code divides it among the atoms, and another division would give other shares.", "zero_of_the_shifts": "The blank only adds HfO₂ to HfO₂, which should shift nothing, yet its vacuum step lies 0.26 ± 0.05 V from that of the stack with no layer, for an unknown cause. So the zero of these shifts is unsure by about that much, and those from the blank were mostly more negative than the measured ones.", "threshold_shift_of_all_cells_V": {"mean": -0.301, "standard_error": 0.088, "cells": 125, "mean_from_the_stack_with_no_layer": -0.046}, "r2SCAN": {"vacuum_step_hafnia_less_silica_eV": -1.875, "slab_gap_eV": 4.386, "highest_filled_state_shares": {"O": 0.87, "Si": 0.01, "Hf": 0.0, "Lu": 0.11, "P": 0.0}, "lowest_empty_state_shares": {"O": 0.41, "Si": 0.0, "Hf": 0.58, "Lu": 0.01, "P": 0.0}, "threshold_shift_V": 0.185, "largest_force_left_eV_per_angstrom": 0.075, "dopants": {"Lu": {"effective_coordination_number": 5.06, "oxygen_bond_angstrom": 2.193, "share_of_its_oxygens_on_Si": 0.39, "share_of_its_oxygens_on_Hf": 0.39}, "P": {"effective_coordination_number": 3.89, "oxygen_bond_angstrom": 1.54, "share_of_its_oxygens_on_Si": 0.25, "share_of_its_oxygens_on_Hf": 0.25}}, "Si_O_Si_bridges": 43, "oxygens_on_one_Si": 10, "O_O_bonds": 0}, "structure_from_the_learned_potentials": {"cell_angstrom": [10.5, 10.5, 29.0], "elements": "O O O O O O O O O Si O O Si Si O Si Si Si O O O O O O O Si O O O O O Si O O O O O O O O O O Si Si Si O Si O O O Si O O O Si Si O O Si Si Si O Si O Si Si O O Si O Si Si O Hf O O O O O O O Hf Hf O O O Hf Hf O Hf O O O Hf Hf O Hf O O O Hf O O O O O O Hf O O O O Hf O O Hf O Hf Hf O O O O Hf O Hf O O O O O Hf O Hf Hf O Hf Hf O Hf O Hf O O Lu O Lu O O Lu O O P O O O O Lu O Lu Lu O O P O O", "tags": "1001000100101011101011011101100011011110001100100000001011101111101100002221211212211121211222111111121212112122211111221221121112222212212221221111111111111111111111", "positions_angstrom": [[2.245, 2.385, 10.169], [7.977, 2.748, 6.728], [0.426, 9.484, 7.31], [2.188, 10.249, 13.621], [2.584, 2.646, 5.6], [4.185, 0.449, 6.062], [9.515, 9.741, 5.124], [1.625, 5.731, 9.75], [2.039, 4.202, 7.627], [7.746, 1.691, 7.924], [0.236, 9.707, 12.049], [6.371, 1.012, 7.467], [2.585, 1.002, 9.332], [0.568, 9.525, 5.684], [5.855, 4.132, 12.987], [5.334, 5.113, 9.563], [1.54, 5.766, 11.36], [9.56, 9.828, 8.098], [6.388, 10.122, 10.178], [1.297, 8.131, 5.186], [8.571, 6.021, 10.04], [4.187, 0.704, 9.49], [8.597, 4.931, 5.486], [8.698, 7.993, 11.752], [7.553, 1.973, 9.527], [2.235, 2.735, 11.745], [0.085, 3.268, 6.098], [7.488, 5.298, 15.108], [3.297, 7.924, 15.414], [8.351, 9.051, 7.343], [9.152, 0.88, 7.928], [5.559, 10.349, 6.72], [3.736, 2.518, 12.397], [0.036, 6.158, 11.807], [2.138, 6.81, 7.362], [1.855, 10.304, 10.072], [9.615, 9.325, 9.639], [6.255, 1.844, 11.747], [1.864, 4.299, 11.985], [9.245, 4.48, 8.07], [2.243, 1.184, 7.753], [7.773, 6.522, 7.438], [8.949, 6.372, 11.562], [9.182, 10.027, 15.272], [9.147, 3.828, 6.562], [1.614, 5.299, 5.304], [5.2, 3.064, 11.892], [8.038, 7.598, 5.101], [1.598, 0.23, 5.351], [6.657, 4.666, 8.697], [1.607, 3.85, 6.108], [4.051, 5.562, 8.62], [10.165, 6.702, 6.467], [6.602, 9.758, 5.58], [7.134, 0.944, 10.726], [1.216, 6.734, 6.027], [1.114, 1.838, 12.547], [8.274, 8.778, 14.839], [4.952, 9.75, 9.496], [2.69, 1.112, 6.184], [7.279, 4.482, 13.716], [2.586, 6.897, 11.908], [9.321, 9.429, 11.227], [4.191, 8.615, 10.335], [0.766, 0.358, 13.169], [8.066, 5.465, 8.618], [4.909, 3.814, 10.489], [8.411, 0.257, 11.502], [8.619, 6.443, 6.065], [5.19, 9.317, 7.952], [2.451, 5.576, 8.375], [8.099, 9.102, 5.731], [5.481, 4.027, 22.082], [4.012, 7.528, 23.469], [2.716, 2.281, 23.844], [6.803, 7.499, 18.097], [5.158, 9.277, 23.895], [6.81, 5.798, 20.224], [6.608, 2.537, 16.457], [8.011, 4.029, 21.892], [9.765, 4.02, 18.413], [6.598, 5.777, 22.372], [1.347, 2.28, 22.369], [1.861, 4.109, 18.086], [9.362, 5.858, 20.044], [1.653, 9.309, 20.226], [1.348, 9.279, 22.367], [0.248, 5.915, 18.488], [10.409, 2.277, 23.896], [3.026, 0.485, 19.652], [9.401, 9.261, 19.926], [2.717, 9.282, 23.842], [2.715, 5.784, 23.843], [4.011, 0.527, 23.472], [8.345, 4.054, 19.872], [1.666, 2.328, 20.131], [3.073, 4.003, 19.713], [4.613, 3.953, 18.215], [6.992, 0.546, 18.302], [10.212, 9.542, 16.398], [5.745, 9.469, 18.24], [2.762, 7.529, 21.884], [9.667, 0.619, 18.296], [5.156, 5.777, 23.894], [1.682, 0.497, 18.198], [7.966, 5.78, 23.848], [6.862, 2.375, 20.164], [5.685, 2.235, 18.488], [0.231, 4.03, 22.082], [4.157, 2.235, 19.952], [0.232, 7.53, 22.082], [10.41, 9.279, 23.895], [9.262, 7.529, 23.474], [8.094, 0.784, 15.616], [9.417, 2.283, 20.088], [5.709, 5.662, 18.469], [9.523, 7.511, 18.16], [0.238, 9.309, 18.298], [4.01, 4.027, 23.472], [8.012, 0.529, 21.89], [6.842, 9.242, 20.166], [7.968, 2.281, 23.849], [8.013, 7.528, 21.89], [0.364, 2.198, 18.477], [1.593, 5.74, 20.193], [6.599, 2.279, 22.374], [4.109, 9.037, 19.395], [4.098, 5.958, 19.651], [1.578, 7.554, 18.219], [2.761, 0.53, 21.886], [5.483, 0.529, 22.082], [9.264, 0.528, 23.473], [0.233, 0.529, 22.078], [1.347, 5.781, 22.369], [2.786, 7.55, 19.804], [5.158, 2.278, 23.899], [6.599, 9.279, 22.372], [8.33, 0.536, 19.814], [5.485, 7.528, 22.081], [9.261, 4.028, 23.476], [7.967, 9.282, 23.847], [8.196, 7.574, 19.743], [2.759, 4.029, 21.888], [10.409, 5.779, 23.897], [6.926, 7.485, 15.726], [4.438, 9.096, 12.852], [4.75, 7.173, 12.093], [10.052, 0.382, 14.187], [5.642, 9.15, 16.26], [4.169, 9.849, 14.703], [3.179, 5.391, 15.154], [8.158, 5.348, 12.608], [6.956, 1.744, 15.192], [7.743, 2.904, 14.302], [5.782, 1.085, 14.534], [7.245, 4.303, 18.142], [5.762, 6.262, 10.579], [2.538, 9.138, 11.649], [4.932, 6.398, 16.666], [8.806, 3.966, 16.458], [1.56, 4.228, 16.026], [5.198, 6.767, 14.282], [0.135, 2.691, 16.41], [4.059, 6.614, 15.374], [4.479, 0.642, 18.07], [10.467, 5.443, 16.431]]}, "structure_after_r2SCAN": {"cell_angstrom": [10.5, 10.5, 29.0], "elements": "O O O O O O O O O Si O O Si Si O Si Si Si O O O O O O O Si O O O O O Si O O O O O O O O O O Si Si Si O Si O O O Si O O O Si Si O O Si Si Si O Si O Si Si O O Si O Si Si O Hf O O O O O O O Hf Hf O O O Hf Hf O Hf O O O Hf Hf O Hf O O O Hf O O O O O O Hf O O O O Hf O O Hf O Hf Hf O O O O Hf O Hf O O O O O Hf O Hf Hf O Hf Hf O Hf O Hf O O Lu O Lu O O Lu O O P O O O O Lu O Lu Lu O O P O O", "tags": "1001000100101011101011011101100011011110001100100000001011101111101100002221211212211121211222111111121212112122211111221221121112222212212221221111111111111111111111", "positions_angstrom": [[2.263, 2.595, 10.068], [7.977, 2.748, 6.728], [0.426, 9.484, 7.31], [1.984, 10.559, 13.55], [2.584, 2.646, 5.6], [4.185, 0.449, 6.062], [9.515, 9.741, 5.124], [1.606, 5.782, 9.734], [2.039, 4.202, 7.627], [7.746, 1.691, 7.924], [0.112, 9.825, 12.042], [6.371, 1.012, 7.467], [2.56, 1.155, 9.327], [0.568, 9.525, 5.684], [5.68, 4.32, 12.883], [5.331, 5.14, 9.543], [1.522, 5.906, 11.336], [9.56, 9.828, 8.098], [6.282, 10.171, 10.207], [1.297, 8.131, 5.186], [8.604, 6.098, 9.985], [4.15, 0.801, 9.455], [8.597, 4.931, 5.486], [8.601, 8.079, 11.72], [7.513, 2.0, 9.511], [2.169, 2.896, 11.651], [0.085, 3.268, 6.098], [7.195, 5.709, 14.89], [3.055, 8.37, 15.129], [8.351, 9.051, 7.343], [9.152, 0.88, 7.928], [5.559, 10.349, 6.72], [3.639, 2.592, 12.348], [0.011, 6.299, 11.792], [2.138, 6.81, 7.362], [1.759, 10.549, 10.128], [9.594, 9.344, 9.641], [6.186, 1.946, 11.728], [1.858, 4.456, 11.986], [9.245, 4.48, 8.07], [2.243, 1.184, 7.753], [7.773, 6.522, 7.438], [8.924, 6.484, 11.501], [8.94, 10.453, 15.061], [9.147, 3.828, 6.562], [1.614, 5.299, 5.304], [5.106, 3.148, 11.851], [8.038, 7.598, 5.101], [1.598, 0.23, 5.351], [6.657, 4.666, 8.697], [1.607, 3.85, 6.108], [4.051, 5.562, 8.62], [10.165, 6.702, 6.467], [6.602, 9.758, 5.58], [7.038, 1.011, 10.714], [1.216, 6.734, 6.027], [0.946, 2.052, 12.33], [8.023, 9.207, 14.638], [4.874, 9.838, 9.455], [2.69, 1.112, 6.184], [7.084, 4.774, 13.566], [2.551, 7.051, 11.861], [9.223, 9.51, 11.202], [4.024, 8.724, 10.238], [0.572, 0.622, 13.026], [8.066, 5.465, 8.618], [4.855, 3.849, 10.429], [8.312, 0.323, 11.475], [8.619, 6.443, 6.065], [5.19, 9.317, 7.952], [2.451, 5.576, 8.375], [8.099, 9.102, 5.731], [5.112, 4.593, 21.823], [3.643, 8.094, 23.21], [2.347, 2.847, 23.585], [6.48, 8.016, 17.873], [4.789, 9.843, 23.636], [6.465, 6.342, 19.991], [6.376, 2.998, 16.288], [7.642, 4.595, 21.633], [9.459, 4.565, 18.206], [6.229, 6.343, 22.113], [0.978, 2.846, 22.11], [1.545, 4.684, 17.817], [9.022, 6.414, 19.796], [1.294, 9.858, 19.965], [0.98, 9.845, 22.108], [-0.089, 6.468, 18.233], [10.04, 2.843, 23.637], [2.686, 1.017, 19.397], [9.048, 9.803, 19.708], [2.348, 9.848, 23.582], [2.346, 6.349, 23.584], [3.642, 1.093, 23.213], [8.006, 4.608, 19.625], [1.306, 2.91, 19.883], [2.72, 4.552, 19.457], [4.291, 4.481, 17.999], [6.638, 1.062, 18.079], [9.997, 10.018, 16.172], [5.406, 9.985, 18.01], [2.393, 8.095, 21.625], [9.325, 1.138, 18.053], [4.787, 6.343, 23.635], [1.346, 1.064, 17.965], [7.597, 6.346, 23.589], [6.502, 2.943, 19.912], [5.327, 2.748, 18.256], [-0.138, 4.596, 21.823], [3.794, 2.759, 19.701], [-0.136, 8.096, 21.822], [10.041, 9.845, 23.636], [8.893, 8.095, 23.215], [7.857, 1.171, 15.5], [9.056, 2.819, 19.836], [5.37, 6.188, 18.247], [9.184, 8.069, 17.92], [-0.09, 9.84, 18.094], [3.641, 4.592, 23.213], [7.643, 1.095, 21.631], [6.478, 9.778, 19.918], [7.599, 2.847, 23.59], [7.644, 8.094, 21.631], [0.015, 2.728, 18.241], [1.24, 6.292, 19.937], [6.23, 2.845, 22.115], [3.752, 9.576, 19.145], [3.747, 6.505, 19.405], [1.25, 8.092, 17.97], [2.392, 1.095, 21.627], [5.114, 1.095, 21.823], [8.895, 1.094, 23.214], [-0.136, 1.095, 21.819], [0.978, 6.346, 22.109], [2.444, 8.086, 19.556], [4.789, 2.844, 23.64], [6.23, 9.844, 22.113], [7.986, 1.073, 19.567], [5.116, 8.094, 21.822], [8.892, 4.594, 23.217], [7.598, 9.847, 23.588], [7.856, 8.114, 19.504], [2.39, 4.595, 21.629], [10.04, 6.345, 23.638], [6.66, 7.931, 15.538], [4.295, 9.425, 12.7], [4.723, 7.463, 11.889], [9.793, 0.796, 13.955], [5.387, 9.61, 16.042], [3.98, 10.31, 14.478], [2.905, 5.842, 14.936], [8.088, 5.469, 12.487], [6.761, 2.155, 15.067], [7.605, 3.268, 14.202], [5.58, 1.539, 14.388], [6.932, 4.88, 17.888], [5.754, 6.314, 10.539], [2.38, 9.301, 11.642], [4.627, 6.884, 16.454], [8.474, 4.472, 16.259], [1.205, 4.755, 15.76], [4.984, 7.128, 14.096], [-0.2, 3.214, 16.194], [3.796, 7.056, 15.133], [4.136, 1.158, 17.807], [10.116, 5.977, 16.186]]}, "run_times": ["melt and quench of 2 cells with the learned potential PET-MAD, 64 runs (166 atoms): 4,031 to 7,036 s each on 4 vCPUs (AMD EPYC).", "r²SCAN relaxation, 126 runs (166 atoms): 109 to 1,159 s each on 16 vCPUs (AMD EPYC, Intel Xeon).", "HSE06 single point, 4 runs (166 atoms): 487 to 1,197 s each on 16 vCPUs (AMD EPYC, Intel Xeon)."]}